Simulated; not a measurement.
{"formula": "Ca6ZnIn5", "space_group": "Cmmm", "property": "optical response and colour of a metal", "method": {"name": "r²SCAN", "program": "dft", "known_error": "In our tests on 21 metals, its reflectance near 633 nm missed the measured one by 4 percentage points in the median, but by 19 to 28 in copper, TiN and AuAl₂, and in an earlier test by 38 in VN."}, "notes": ["The spectrum is that of independent particles, without local fields or spin–orbit coupling. The free electrons' damping isn't calculated, but taken as 0.1 eV. The transitions between bands are smeared by 0.1 eV, and their lifetimes, which would smooth peaks and dips, are left out.", "A reflectance is a flat surface's at normal incidence, and the colour is that of its mirror reflection in daylight. They and ε are means over polarisations. The film is free-standing and has that mean ε, and the sunlight is AM1.5G. The sphere is far smaller than the wavelength, and a value for a range is a mean over photon energy. The dip is the lowest clear local minimum from 390 to 750 nm, and its place is only rough.", "The lowest plasmon is taken as the first energy at which ε₁ rises through zero with an ε₂ under 2, or under 5 if that zero is sharp. The strongest peak of energy loss can lie far higher. Over 8 eV ε₁ often grazes zero, so the plasmon can be many eV wide, and another zero could have counted. Its energy hasn't been tested against measurement."], "structure": {"cell": {"a": 5.373, "b": 16.125, "c": 7.678}, "sites": [["Ca", "4k", 0, 0, 0.2427], ["Ca", "8n", 0, 0.3367, 0.2465], ["Zn", "2b", 0.5, 0, 0], ["In", "2c", 0.5, 0, 0.5], ["In", "4i", 0, 0.1683, 0], ["In", "4j", 0, 0.1681, 0.5]], "relaxed_in": "r²SCAN", "starting_structure": "a calculated one from the Alexandria database"}, "values": {"unscreened_plasma_energy_of_free_electrons_eV": 5.46, "least_unscreened_plasma_energy_over_polarisations_eV": 4.55, "polarisation_of_plasmon_and_onset": "along a", "lowest_plasmon_eV": 10.76, "interband_onset_eV": null, "reflectance_percent": {"450 nm": 57, "550 nm": 56, "633 nm": 64, "650 nm": 65}, "permittivity_at_633_nm": {"ε1": -8.9, "ε2": 12}, "dip_in_reflectance": {"wavelength_nm": 520, "reflectance_percent": 53}, "interband_ε2": {"0.5 eV": 22, "0.75 eV": 8.8, "1 eV": 11, "1.25 eV": 14, "1.5 eV": 17, "2 eV": 11, "3 eV": 8.0, "5 eV": 5.0}, "plasmonic_quality_−ε1/ε2_at_633_nm": 0.72, "colour_CIELAB": {"L*": 80, "a*": 7, "b*": 0, "C*": 7}, "sunlight_absorbed_by_an_opaque_piece_percent": 33, "daylight_through_a_10_nm_film_percent": 36, "width_of_hyperbolic_range_eV": 0.0, "absorption_of_a_small_sphere_in_water_um2_per_um3": {"400 to 700 nm": 24, "700 to 1350 nm": 6.6}, "mean_interband_ε2_from_800_to_2500_nm": 13}, "ground_state": {"method": "r²SCAN", "program": "dft", "energy_above_hull_meV_per_atom": 15, "magnetic_order": "none"}, "notes_on_the_results": {"notes": ["The free electrons' plasma energy is 5.46 eV (5.9 along a, 5.8 along b and 4.6 along c). The plasmon is given for light polarised along a, where the crystal conducts best. With the transitions between bands, the lowest plasmon lies at 10.76 eV, where that polarisation's ε₁ rises through zero and ε₂, with the free electrons' part, is 0.38.", "Up to 8 eV, the mean ε₂ of the transitions between bands has local peaks of 17 at 1.5 eV, 5.1 at 5.0 eV and 2.6 at 7.4 eV. For light polarised along a, the ε₂ of the transitions between bands is already over 1 at 0.3 eV, the lowest energy that is looked at, so no onset is given. A clear window, in which it stays under 1 just above the plasmon, is looked for only where the plasmon lies under 5 eV.", "The absorption of a small sphere of it in water has no strong, clear peak between 0.5 and 5 eV, but rises to 99 μm² per μm³ by 5 eV. The sphere's plasmon needs ε₁ near −3.5 and a small ε₂."]}, "run_times": {"this_property": ["r²SCAN single point with independent-particle optics (12 atoms, 192 k-points, 96-point k-mesh for the optics, 193 bands, k·p interpolation between the k-points): 2.1 min on 4 vCPUs (AMD EPYC)."]}}